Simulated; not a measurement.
{"formula": "Ce4ThO9", "space_group": "I-4", "property": "electric field gradients and quadrupole couplings", "method": {"name": "r²SCAN+U (U = 1 eV on Ce)", "program": "dft", "known_error": "In our tests on 74 crystals, none a known magnet or with a U, 83 quadrupole couplings lay typically 10% from the measured ones, but small ones can be far off, and in four salts with nearly degenerate d orbitals Fe's Mössbauer splittings were mostly 1.6 to 3 times too large."}, "notes": ["The gradients are for atoms at rest. Vzz is the tensor's principal value of largest size. A coupling is the size of eQVzz/h, for the isotope's tabulated quadrupole moment Q (Stone, IAEA, INDC(NDS)-0833, 2021). A site's number counts its element's sites in the structure's order.", "Spin–orbit coupling is left out, which can move the gradients at and beside Ce and Th. In our tests it moved some heavy elements' by next to nothing, and Bi's in Bi₂Se₃ by over half.", "We haven't compared a gradient at Th with measurement, so the known error doesn't cover it.", "The gradients are those of the magnetic state, whose order, uneven filling of the orbitals or slight distortion can give a site a gradient or an asymmetry that the structure's symmetry forbids. Where it makes a site's atoms differ, the largest is given. An NQR line leaves out the hyperfine field of that order, which would split it.", "The remaining notes are on the crystal's structure and ground state.", "r²SCAN+U can choose the wrong magnetic order, or give one to a crystal that really has none."], "caution": "Some of these results are doubtful; see the notes after them.", "values": {"sites": {"Ce": {"Vzz_1e21_V_per_m2": null}, "Th": {"Vzz_1e21_V_per_m2": -7.57, "asymmetry": 0.0, "isotope": "229Th", "quadrupole_coupling_size_MHz": 569, "highest_NQR_line_MHz": 171}, "O1": {"Vzz_1e21_V_per_m2": 2.16, "asymmetry": 0.0, "Vzz_axis": "along c", "isotope": "17O", "quadrupole_coupling_size_MHz": 1.34, "highest_NQR_line_MHz": 0.402}, "O2": {"Vzz_1e21_V_per_m2": -1.07, "asymmetry": 0.54, "Vzz_axis": "at 34° to its shortest bond (to Ce)", "isotope": "17O", "quadrupole_coupling_size_MHz": 0.662, "highest_NQR_line_MHz": 0.189}, "O3": {"Vzz_1e21_V_per_m2": 1.68, "asymmetry": 0.31, "Vzz_axis": "at 77° to its shortest bond (to Ce)", "isotope": "17O", "quadrupole_coupling_size_MHz": 1.04, "highest_NQR_line_MHz": 0.306}}}, "structure": {"cell": {"a": 8.731, "c": 5.597}, "sites": [["Ce", "8g", 0.1101, 0.2886, 0.475], ["Th", "2a", 0, 0, 0], ["O", "2c", 0, 0.5, 0.25], ["O", "8g", 0.0904, 0.8097, 0.2549], ["O", "8g", 0.0947, 0.7724, 0.7531]], "relaxed_in": "r²SCAN+U (U = 1 eV on Ce)", "starting_structure": "a calculated one from the Alexandria database"}, "ground_state": {"method": "r²SCAN+U", "program": "dft", "energy_above_hull_meV_per_atom": 26, "magnetic_order": "ferromagnetic", "kind_of_order_is_decided_in_this_method": false}, "notes_on_the_results": {"notes": ["In 10²¹ V/m², Vzz comes out as +14.4 (asymmetry 0.62) at Ce. That isn't given as a value, since the f shell may be partly filled, and this calculation can't be relied on for which of its orbitals are filled.", "By Löwdin's projections, O1's p orbital along the axis of Vzz holds 1.63 electrons, and the two across it 1.64 each on average; O2's p orbital along the axis of Vzz holds 1.63 electrons, and the two across it 1.62 each on average; O3's p orbital along the axis of Vzz holds 1.62 electrons, and the two across it 1.63 each on average. These counts move charge from anions to cations, so they compare only between sites with like neighbours, and to about 0.03 electron. In our tests an imbalance of under 0.2 electron followed the gradient poorly.", "At Th, a coarser mesh of k-points may change the gradient by up to a quarter, or by 0.04 × 10²¹ V/m² where it is small.", "The remaining notes are on the crystal's structure and ground state.", "One compound that might be among its lowest competing phases, Ce₁₆O₂₇ (from the Materials Project, space group P1, with 86 atoms in its primitive cell), went uncalculated, so the energy above the hull may be too low.", "The magnetic order is undecided, since the lowest states are too close to rank with confidence.", "The electrons with a U may settle in several states, and this is the lowest that a search found in this cell.", "The ground state's Fermi level lies about 0.1 eV above a gap of about 2.2 eV, with 2 electrons between them for every 14 atoms, and less than 0.1 eV below a gap of about 0.9 eV, with 2 holes between them for every 14 atoms.", "The crystal comes out as a metal with its U, which suits insulators: a U favours moments, and an order of charges or orbitals that would open a gap can be missed."]}, "run_times": {"this_property": ["r²SCAN+U single point with electric field gradients, 2 runs (14 atoms, spin-polarised): 1.7 min (384 k-points) and 2.6 min (864 k-points) on 16 vCPUs (Intel Xeon).", "r²SCAN+U single point (14 atoms, 384 k-points, spin-polarised): 76 s on 16 vCPUs (Intel Xeon).", "Together these used 88 vCPU-minutes."]}}